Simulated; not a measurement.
{"material": "amorphous SiO₂/largely crystalline HfO₂ with an oxide layer of 75% Sm and 25% Ti", "family": "dipole layers between amorphous silica and largely crystalline hafnia", "design": {"dopant": "Ti", "codopant": "Sm", "share": 75}, "added_cations_1e14_per_cm2": {"Sm": 5.44, "Ti": 1.81}, "method": "Learned potentials made this structure. NEP89 quenched the two films, and PET-MAD relaxed them, and then, with every mass set to 25 u, melted the middle of the stack at 5000 K, held it at 3200 K for 4.5 ps, cooled it to 1400 K in 9 ps and then to 100 K, and relaxed it. r²SCAN in our DFT code at 500 eV (PAW, Γ point, dipole correction) then relaxed it for up to 12 steps, towards 0.12 eV/Å. Atoms tagged 0 stayed where the potentials put them, and those tagged 2 moved as one body. The undoped stacks' and crystalline oxides' values were calculated beforehand in our DFT code, with the same PAW files. A threshold shift is the vacuum step of a blank, which is the same stack with a layer of HfO₂, less this stack's. The learned potential is poor for open 4f shells, so it melted Y in place of Sm, and only the DFT relaxation tells the two apart. There Sm is trivalent, with its 4f electrons held in the core, so their levels are left out of the gap.", "check_against_measurements": "This method missed its check: for six elements, differences between mean shifts were 0.32 V off, where 0.25 was allowed and predicting no change gives 0.44. That supports a large change's direction, and not its size. The other quantities are unchecked. No measured shift was compared for Sm. Measured with Ti alone, in other stacks: about +0.25 V for 1 nm of its oxide (Maeng et al., Applied Physics Letters 96, 082905, 2010).", "limits": "There is no silicon channel, gate metal or fixed charge, and the layer was put at the interface by hand. The potentials have no explicit long-range electrostatics. PET-MAD's energies favour large dipoles more than r²SCAN's do, so it probably exaggerates differences between layers. The slab's free faces can set its gap. The melt's height is fixed by an assumed volume for each oxide, which the added thickness mostly repeats.", "note": "This is one small glass. Its step scatters from glass to glass by 0.6 to 1.2 V, depending on the layer, so only the mean of many is a prediction. A state's shares are as our DFT code divides it among the atoms, and another division would give other shares.", "caution": "Some of these results are doubtful; see the notes after them.", "zero_of_the_shifts": "The blank only adds HfO₂ to HfO₂, which should shift nothing, yet its vacuum step lies 0.26 ± 0.05 V from that of the stack with no layer, for an unknown cause. So the zero of these shifts is unsure by about that much, and those from the blank were mostly more negative than the measured ones.", "threshold_shift_of_all_cells_V": {"mean": -0.375, "standard_error": 0.073, "cells": 128, "mean_from_the_stack_with_no_layer": -0.11}, "r2SCAN": {"vacuum_step_hafnia_less_silica_eV": -1.985, "slab_gap_eV": 3.763, "highest_filled_state_shares": {"Si": 0.02, "O": 0.95, "Hf": 0.0, "Ti": 0.0, "Sm": 0.02}, "lowest_empty_state_shares": {"Si": 0.02, "O": 0.21, "Hf": 0.01, "Ti": 0.76, "Sm": 0.01}, "threshold_shift_V": 0.477, "largest_force_left_eV_per_angstrom": 0.167, "dopants": {"Sm": {"effective_coordination_number": 5.19, "oxygen_bond_angstrom": 2.316, "share_of_its_oxygens_on_Si": 0.41, "share_of_its_oxygens_on_Hf": 0.56}, "Ti": {"effective_coordination_number": 4.39, "oxygen_bond_angstrom": 1.851, "share_of_its_oxygens_on_Si": 0.5, "share_of_its_oxygens_on_Hf": 0.25}}, "Si_O_Si_bridges": 42, "oxygens_on_one_Si": 12, "O_O_bonds": 0}, "structure_from_the_learned_potentials": {"cell_angstrom": [10.5, 10.5, 29.0], "elements": "Si O O O O O O Si O Si O O Si O Si Si O O O O O O O Si O Si Si Si O Si O O Si O Si O O O Si Si O O O O O O Si Si O O O O O O Si Si O O O O O Si Si O O O O Si O Si O Si O Hf Hf O Hf Hf Hf O O Hf Hf O O Hf Hf O Hf O O O O O O O Hf O Hf Hf O O O Hf O O O O O O Hf O O Hf O O O Hf O O O Hf O O O Hf O Hf O O O O O O O Hf Hf O Hf Hf O O O O O Ti O Sm Sm Sm Ti O O Sm Sm Sm O O O O O O O O O", "tags": "000101010101000101100110101010011100000101101001111000110010110010111110122221212221221211212122211112212211221111111222222112211121212112212111111111111111111111111", "positions_angstrom": [[4.192, 7.309, 6.137], [10.113, 2.678, 6.813], [5.676, 0.878, 5.015], [4.149, 1.414, 15.458], [7.445, 2.252, 6.521], [3.975, 7.317, 11.981], [2.158, 2.069, 6.292], [4.892, 8.652, 11.678], [2.629, 6.923, 5.91], [0.685, 1.415, 14.541], [1.363, 6.406, 8.238], [4.261, 4.751, 12.098], [7.486, 5.762, 8.472], [6.693, 7.176, 8.359], [5.198, 10.013, 5.834], [8.309, 0.326, 9.64], [8.448, 8.192, 6.271], [7.659, 5.329, 9.996], [0.374, 7.356, 10.537], [10.499, 6.681, 5.87], [5.989, 3.708, 5.148], [3.123, 2.834, 10.642], [2.306, 5.652, 10.603], [3.377, 1.341, 7.088], [0.809, 9.479, 11.814], [1.363, 6.176, 6.61], [0.277, 0.465, 11.532], [5.959, 2.256, 5.898], [4.284, 9.982, 12.277], [1.162, 3.162, 6.974], [6.44, 9.789, 6.856], [8.003, 8.014, 14.459], [0.95, 6.048, 9.801], [9.322, 0.241, 10.881], [8.837, 1.728, 7.118], [5.156, 6.067, 5.778], [8.263, 9.516, 8.674], [6.666, 4.734, 7.518], [5.213, 7.354, 8.975], [3.541, 2.698, 14.625], [4.788, 8.552, 5.231], [5.698, 2.894, 11.033], [4.733, 6.029, 9.785], [4.737, 2.256, 6.998], [6.907, 0.707, 10.348], [1.644, 3.34, 8.529], [6.424, 5.077, 5.924], [6.996, 1.975, 11.371], [4.178, 2.391, 13.122], [4.174, 4.106, 15.14], [0.559, 4.474, 15.62], [8.926, 6.031, 7.788], [8.643, 1.626, 8.726], [3.774, 10.405, 6.504], [4.276, 3.171, 11.677], [7.671, 7.664, 12.9], [4.245, 7.67, 7.735], [7.83, 5.786, 5.423], [5.206, 8.564, 10.075], [1.404, 4.589, 6.287], [8.859, 8.173, 11.92], [0.01, 8.063, 11.957], [8.938, 6.659, 6.278], [8.978, 0.225, 6.506], [8.718, 5.514, 15.403], [2.813, 1.052, 8.585], [10.351, 4.878, 10.171], [2.134, 2.155, 9.569], [1.042, 1.381, 10.446], [3.784, 5.974, 11.105], [6.287, 8.533, 12.603], [8.029, 9.513, 7.064], [0.611, 1.362, 20.055], [9.496, 1.545, 23.558], [4.248, 9.378, 22.457], [0.749, 7.94, 23.981], [5.997, 1.543, 23.558], [0.587, 4.053, 17.477], [9.496, 6.794, 23.557], [1.236, 3.957, 20.155], [2.498, 8.262, 22.164], [7.746, 9.381, 22.46], [2.497, 6.791, 23.554], [4.287, 9.405, 20.394], [0.744, 5.499, 23.924], [0.747, 4.128, 22.455], [9.918, 7.537, 18.84], [7.742, 5.501, 23.93], [2.335, 2.206, 20.065], [7.858, 9.614, 20.372], [7.748, 2.694, 23.984], [1.002, 0.169, 15.52], [5.997, 3.014, 22.169], [2.71, 10.077, 18.004], [7.748, 7.943, 23.985], [4.246, 7.94, 23.983], [7.746, 4.131, 22.458], [9.868, 2.114, 15.195], [5.922, 3.117, 19.513], [6.041, 10.272, 19.829], [9.49, 0.737, 17.758], [2.497, 3.011, 22.163], [4.245, 2.69, 23.983], [4.064, 1.264, 17.521], [7.742, 0.252, 23.933], [9.485, 0.292, 21.973], [7.578, 3.303, 14.961], [2.278, 2.306, 18.002], [0.749, 2.69, 23.982], [2.492, 0.287, 21.972], [2.422, 5.629, 19.842], [7.27, 1.473, 19.478], [4.407, 1.516, 19.644], [6.35, 6.31, 19.98], [8.217, 6.573, 19.478], [7.324, 4.239, 20.396], [1.127, 7.056, 19.771], [0.748, 9.378, 22.456], [9.496, 8.266, 22.169], [5.992, 0.291, 21.973], [0.744, 0.249, 23.925], [4.247, 4.129, 22.456], [2.494, 5.537, 21.971], [5.62, 2.605, 17.55], [6.324, 5.992, 16.03], [5.997, 6.792, 23.557], [5.991, 5.54, 21.971], [4.028, 8.515, 18.534], [0.33, 1.184, 12.981], [10.162, 5.769, 17.823], [4.247, 0.249, 23.928], [6.124, 5.063, 18.406], [5.998, 8.265, 22.169], [4.145, 4.023, 20.316], [9.485, 5.541, 21.972], [8.055, 5.46, 17.36], [9.256, 0.595, 19.803], [9.497, 3.016, 22.169], [2.497, 1.542, 23.556], [0.762, 10.186, 17.459], [4.247, 5.498, 23.927], [6.1, 8.175, 18.982], [8.438, 7.548, 17.166], [4.139, 6.632, 19.414], [5.293, 10.173, 17.885], [9.437, 3.946, 14.692], [0.37, 7.387, 13.361], [6.365, 4.859, 14.208], [9.974, 7.283, 15.3], [7.868, 1.741, 16.499], [8.871, 4.635, 11.213], [8.955, 3.603, 17.481], [8.285, 2.947, 11.134], [4.377, 5.477, 16.986], [6.61, 8.395, 16.395], [5.552, 0.329, 13.826], [9.566, 4.399, 12.99], [6.809, 10.458, 15.627], [7.392, 6.065, 12.676], [1.952, 2.466, 14.563], [0.421, 8.328, 17.072], [2.354, 5.073, 17.884], [6.949, 1.497, 12.882], [4.372, 7.673, 16.764], [10.367, 9.453, 19.387]]}, "structure_after_r2SCAN": {"cell_angstrom": [10.5, 10.5, 29.0], "elements": "Si O O O O O O Si O Si O O Si O Si Si O O O O O O O Si O Si Si Si O Si O O Si O Si O O O Si Si O O O O O O Si Si O O O O O O Si Si O O O O O Si Si O O O O Si O Si O Si O Hf Hf O Hf Hf Hf O O Hf Hf O O Hf Hf O Hf O O O O O O O Hf O Hf Hf O O O Hf O O O O O O Hf O O Hf O O O Hf O O O Hf O O O Hf O Hf O O O O O O O Hf Hf O Hf Hf O O O O O Ti O Sm Sm Sm Ti O O Sm Sm Sm O O O O O O O O O", "tags": "000101010101000101100110101010011100000101101001111000110010110010111110122221212221221211212122211112212211221111111222222112211121212112212111111111111111111111111", "positions_angstrom": [[4.192, 7.309, 6.137], [10.113, 2.678, 6.813], [5.676, 0.878, 5.015], [3.788, 1.584, 15.37], [7.445, 2.252, 6.521], [3.998, 7.412, 11.976], [2.158, 2.069, 6.292], [4.803, 8.795, 11.575], [2.629, 6.923, 5.91], [0.449, 1.545, 14.47], [1.363, 6.406, 8.238], [4.228, 4.835, 12.068], [7.486, 5.762, 8.472], [6.693, 7.176, 8.359], [5.198, 10.013, 5.834], [8.264, 0.332, 9.619], [8.448, 8.192, 6.271], [7.678, 5.311, 9.996], [0.105, 7.277, 10.456], [10.499, 6.681, 5.87], [5.989, 3.708, 5.148], [3.14, 2.933, 10.543], [2.254, 5.837, 10.659], [3.377, 1.341, 7.088], [0.756, 9.436, 11.672], [1.363, 6.176, 6.61], [0.235, 0.442, 11.488], [5.959, 2.256, 5.898], [4.038, 10.106, 11.999], [1.162, 3.162, 6.974], [6.44, 9.789, 6.856], [7.901, 8.236, 14.411], [0.911, 6.059, 9.775], [9.286, 0.265, 10.838], [8.837, 1.728, 7.118], [5.156, 6.067, 5.778], [8.263, 9.516, 8.674], [6.666, 4.734, 7.518], [5.213, 7.354, 8.975], [3.251, 2.852, 14.483], [4.788, 8.552, 5.231], [5.708, 2.979, 11.051], [4.706, 6.049, 9.789], [4.737, 2.256, 6.998], [6.842, 0.726, 10.292], [1.644, 3.34, 8.529], [6.424, 5.077, 5.924], [6.971, 1.98, 11.328], [4.017, 2.503, 13.042], [3.817, 4.269, 14.983], [0.206, 4.741, 15.507], [8.926, 6.031, 7.788], [8.643, 1.626, 8.726], [3.774, 10.405, 6.504], [4.25, 3.263, 11.605], [7.504, 7.941, 12.865], [4.245, 7.67, 7.735], [7.83, 5.786, 5.423], [5.212, 8.599, 10.016], [1.404, 4.589, 6.287], [8.732, 8.334, 11.884], [-0.14, 8.076, 11.861], [8.938, 6.659, 6.278], [8.978, 0.225, 6.506], [8.348, 5.629, 15.283], [2.813, 1.052, 8.585], [10.465, 4.749, 10.062], [2.13, 2.158, 9.557], [1.071, 1.411, 10.497], [3.759, 6.082, 11.104], [6.159, 8.891, 12.56], [8.029, 9.513, 7.064], [0.258, 1.518, 19.857], [9.127, 1.7, 23.406], [3.88, 9.533, 22.305], [0.381, 8.094, 23.829], [5.628, 1.698, 23.406], [0.216, 4.198, 17.35], [9.127, 6.949, 23.405], [0.876, 4.115, 20.04], [2.129, 8.417, 22.012], [7.377, 9.536, 22.308], [2.129, 6.946, 23.402], [3.928, 9.558, 20.254], [0.375, 5.654, 23.772], [0.378, 4.283, 22.303], [9.552, 7.689, 18.787], [7.373, 5.656, 23.778], [1.978, 2.37, 19.929], [7.476, 9.782, 20.228], [7.38, 2.848, 23.832], [0.786, 0.369, 15.521], [5.629, 3.169, 22.017], [2.368, 10.301, 17.963], [7.38, 8.098, 23.833], [3.878, 8.094, 23.831], [7.377, 4.286, 22.306], [9.654, 2.304, 15.097], [5.569, 3.296, 19.391], [5.661, 10.444, 19.677], [9.147, 0.864, 17.655], [2.129, 3.166, 22.011], [3.876, 2.845, 23.831], [3.689, 1.451, 17.401], [7.374, 0.407, 23.781], [9.116, 0.447, 21.821], [7.311, 3.418, 14.78], [1.927, 2.524, 17.868], [0.381, 2.845, 23.83], [2.124, 0.442, 21.82], [2.05, 5.8, 19.709], [6.902, 1.634, 19.278], [4.057, 1.694, 19.523], [5.964, 6.521, 19.85], [7.832, 6.786, 19.456], [7.001, 4.35, 20.265], [0.764, 7.223, 19.722], [0.379, 9.533, 22.304], [9.127, 8.421, 22.017], [5.624, 0.446, 21.821], [0.375, 0.404, 23.774], [3.878, 4.284, 22.304], [2.125, 5.692, 21.819], [5.223, 2.831, 17.422], [6.02, 6.171, 15.933], [5.629, 6.946, 23.405], [5.622, 5.695, 21.819], [3.65, 8.692, 18.376], [0.134, 1.106, 12.958], [9.806, 5.917, 17.76], [3.879, 0.403, 23.776], [5.813, 5.242, 18.306], [5.63, 8.419, 22.017], [3.777, 4.203, 20.165], [9.116, 5.696, 21.82], [7.714, 5.625, 17.244], [8.885, 0.759, 19.678], [9.128, 3.17, 22.017], [2.129, 1.697, 23.404], [0.428, 10.346, 17.432], [3.878, 5.652, 23.775], [5.72, 8.347, 18.822], [8.153, 7.664, 17.112], [3.761, 6.804, 19.259], [4.914, 10.356, 17.745], [9.101, 4.084, 14.562], [0.267, 7.377, 13.236], [6.061, 5.062, 14.003], [9.874, 7.287, 15.238], [7.477, 1.882, 16.435], [8.95, 4.507, 11.032], [8.626, 3.777, 17.369], [8.316, 2.844, 11.037], [4.011, 5.607, 16.865], [6.298, 8.545, 16.289], [5.259, 0.464, 13.674], [9.262, 4.602, 12.853], [6.473, 10.615, 15.52], [6.998, 6.438, 12.629], [1.665, 2.651, 14.353], [0.154, 8.478, 17.074], [1.924, 5.268, 17.766], [6.9, 1.508, 12.832], [3.96, 7.856, 16.619], [10.004, 9.609, 19.346]]}, "notes_on_the_results": {"known_limit": "Where our DFT code holds a lanthanide's 4f shell in the core, it uses pslibrary's PAW files with an added f projector. That projector was set by agreement with VASP, so a repeat in VASP isn't wholly independent. "}, "run_times": ["melt and quench of 2 cells with the learned potential PET-MAD, 64 runs (165 atoms): 2,816 to 5,030 s each on 4 vCPUs (AMD EPYC, Intel Xeon).", "r²SCAN relaxation in our DFT code, 128 runs (165 atoms): 167 to 1,316 s each on 16 vCPUs (AMD EPYC, Intel Xeon).", "HSE06 single point in our DFT code, 4 runs (165 atoms): 504 to 948 s each on 16 vCPUs (AMD EPYC, Intel Xeon)."]}